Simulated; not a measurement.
{"formula": "Pt2PdGe", "space_group": "Fmmm", "property": "plasma frequency and Fermi velocity", "method": {"name": "r²SCAN", "program": "The DFT code and BoltzTraP2 26.3.1", "known_error": "In our tests on 28 metals, its plasma frequencies missed the measured ones by 13% in the median and were mostly too high, most of all in the magnets Fe and FeSn, at 1.7 and 2.6 times the measured."}, "notes": ["BoltzTraP2 interpolated the bands from 1963 irreducible k-points. The sums over the Fermi surface are at 300 K, without spin–orbit coupling. The plasma frequency is Drude's, unscreened. All electrons are taken to have one mean free path λ, which isn't calculated. Correlations that make electrons heavier are left out."], "structure": {"cell": {"a": 7.703, "b": 7.802, "c": 8.038}, "sites": [["Pt", "8f", 0.25, 0.25, 0.25], ["Pt", "8h", 0, 0.1935, 0], ["Pd", "8g", 0.311, 0, 0], ["Ge", "8i", 0, 0, 0.2463]], "relaxed_in": "r²SCAN", "starting_structure": "a calculated one from the Alexandria database"}, "values": {"plasma_frequency_eV": 1.98, "rms_fermi_velocity_1e5_m_per_s": 4.2, "resistivity_times_mean_free_path_1e-16_ohm_m2": 55.2, "lowest_plasma_frequency_eV": 1.94, "highest_plasma_frequency_eV": 2.06, "resistivity_times_mean_free_path_along_best_axis_1e-16_ohm_m2": 49.6, "resistivity_times_mean_free_path_along_worst_axis_1e-16_ohm_m2": 65.7}, "ground_state": {"method": "r²SCAN", "program": "dft", "energy_above_hull_meV_per_atom": 9, "magnetic_order": "none"}, "notes_on_the_results": {"notes": ["The plasma frequency is 2.06 eV along a, 1.94 along c and 1.94 along b, with a root mean square of 1.98. On their own k-mesh, these sums have 0.13 states per eV and atom at the Fermi level.", "The resistivity times λ is 49.6 × 10⁻¹⁶ Ω m² along a, 52.7 along c and 65.7 along b, with a harmonic mean of 55.2."]}, "run_times": {"this_property": ["r²SCAN single point with band energies (8 atoms, 7×7×7 k-mesh, bands at 110 k-points): 20 s on 4 vCPUs (AMD EPYC).", "r²SCAN single point with band energies, 7 runs (8 atoms, 7×7×7 k-mesh): from 12 s (bands at 280 k-points) to 17 s (bands at 981 k-points) on 16 vCPUs (AMD EPYC), summing to 97 s.", "BoltzTraP2, band interpolation and Boltzmann transport, 4 runs (8 atoms): from 4 s (4 bands, 110 irreducible k-points) to 23 s (5 bands, 1,963 irreducible k-points) on 4 vCPUs (AMD EPYC), summing to 38 s.", "Together these used 30 vCPU-minutes."]}}